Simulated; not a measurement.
{"film": "amorphous In–Ga–Zn oxide (In:Ga:Zn = 5:1:3)", "defect": "one added H", "series": "Added H atoms in amorphous In–Ga–Zn oxide (In:Ga:Zn = 5:1:3), from site to site", "method": "Plane-wave PAW DFT in our DFT code, at the one k-point (¼, ¼, ¼) and at the film's own fixed lattice. r²SCAN found the structures, with the middle of a smooth cutoff at 330 eV in the searches and then at 540 eV. HSE06, DD-PBE0 and HISS are single points at those structures, at 510 eV. DD-PBE0 has 1/ε∞ = 0.255 of exact exchange, by the film's calculated ε∞, and HISS is a double range-separated hybrid. An even number of electrons was relaxed without spin, and then tested for a lower magnetic state in r²SCAN, but in the hybrids only at saddles with a narrow gap. \"HSE06, relaxed\" is no single point, but has each structure converged again in HSE06. At each charge DFT relaxed starting structures about the site, and for a full shell that stayed there a learned potential proposed more. The lowest form at the site was taken, which needn't be the lowest in the cell. Where hops were searched, it then settled, step by step, into any lower minimum that it reaches with its electrons kept, either over less than 0.2 eV or, if that minimum is no hop away, by a way no higher than its lowest hop. Values are for the settled form unless they say otherwise. H was searched throughout one sphere, of radius 3.5 Å about an O, so its forms lie at different places. At +1 it's a hydroxyl. At −1 it was searched as H⁻ on metal, and separately as a hydroxyl beside two electrons that metals trap within 4.2 Å of the H, and a level takes the lower of those in each method unless it says otherwise. That second search mostly began by drawing two metals together as the O between them made way. It had no learned potential, hops or settling, so how fast its form arises is unknown, and charge 0 wasn't started from it. A hop moves an O or H by over 1.5 Å to another site, or changes what an H is bonded to. It keeps any trapped electrons at every minimum and saddle on its way, and in r²SCAN has a barrier back of at least 0.15 eV. Its barrier is r²SCAN's highest saddle over the start, with no zero-point energy or correction for images. Where it has several, those within 0.1 eV of that one were tested too, and some lower ones, as where its prefactor is large. Its rate adds the waiting time over any of them that lengthens the wait by a quarter or more in some method. An untested one may still be the slowest. A rate is along that one way, and counts no time in any minimum but the start. A hop's end may fall further. A single hop may be undone, so these aren't the activation energies of diffusion. Climbing-image nudged elastic bands (NEBs) ran towards the likeliest neighbouring minima. A saddle was sought at each hump, and any that converged was relaxed down both sides, until saddles, or NEBs with no hump, joined the two ends, or a few rounds had run. The lowest hops found are given, with each sort of end in turn. Rates are from harmonic transition-state theory with quantum modes and no thermal expansion, times Skodje and Truhlar's tunnelling factor for a parabolic barrier. A prefactor is one saddle's rate divided by exp(−barrier/kT), so it includes the zero-point energy, which the barrier leaves out. Every method's rate has r²SCAN's prefactor, in which any other mode within 15 cm⁻¹ of zero counts as 15. The modes are the whole cell's, at the lower cutoff. Structures and charges are r²SCAN's. In, Ga and Zn count as bonded to O within 2.65, 2.35 and 2.5 Å, and to H within 2.45, 2.2 and 2.25. A bond to O is broken or made if it passes that by 0.15 Å on both sides. Coordinates are in Å from the O, the vacant site, the H or the middle of two H.", "film's_making": "The film is modelled by 6 cubic, periodic and stoichiometric cells of 168 atoms, with no surface and no hydrogen of their own. A learned potential cooled each from a melt, at 10 K/ps from 1,900 to 700 K, at no pressure. 2 more of this film's cells were dropped for beginning to crystallise. r²SCAN relaxed the cells to zero pressure, though a cube keeps a shear stress of about 1 GPa, and aged them: it put a vacancy (neutral, and +2) or a proton at each O, or a hydride beside each metal atom, relaxed, undid that and relaxed again, and kept any form that was over 0.04 eV lower with no O–O or metal–metal bond. A wider search can still find lower ones. A sputtered or ALD film isn't made so, and its structure may differ.", "known_errors": "At 34 sites r²SCAN's search was repeated with twice the effort and another seed. Of their 50 lowest barriers, 37 stayed within 0.05 eV. The rest moved by a median of 24%, and three several-fold, mostly as the defect began in another form. At the full cutoff and with opposite finite differences, 12 hops' r²SCAN prefactors moved by 0.08 of a decade (root mean square; 20%), but the harmonic approximation itself wasn't tested. Converged again in cells eight times as large, in r²SCAN at the lower cutoff, 61 barriers moved by 0.10 eV (root mean square; 12% of their mean), and most where the defect rearranges the film widely. Nine more had saddles whose filled level lay over r²SCAN's conduction edge or within 0.3 eV of it, and at least four of those ionised. Even with their electrons kept at the defect, the nine fell by 25% on average (17% in HSE06 at those structures), and two by over 75%. At the same structures, 31 r²SCAN barriers differed in VASP by 0.05 eV (root mean square; 6%). Against the RPA at the same structures, 36 barriers of defects with H were on average 12% lower in r²SCAN, and 7 to 8% in HSE06 and DD-PBE0, while HISS's scattered by 12%. For 24 of bare vacancies, the root mean square difference was 5% in HSE06 and DD-PBE0, 10% in r²SCAN and 14% in HISS. ", "lab_check": "We found no measurement of single hops in a film, or of H⁻'s, so only H⁺'s long-range diffusion was tested. For H⁺ in crystalline In₂O₃, HSE06's diffusivity at 450 °C was 6 times the measured one, within our bar of 30 times, but its activation energy was 44% (0.21 eV) too high, which misses our bar of 25%. In amorphous InGaZnO₄, HSE06's diffusivity (a geometric mean of eight cells) was off from four measured ones by a factor of 12 (from the logarithms' root mean square), within the bar of 30, being about 12 times too low at 100 °C and 19 times too high at 400. Its activation energy was 54% (0.44 eV) over the slope through those four, which misses the bar of 25%, and the other methods' were 46 to 68% over. The search was widened after the first comparison, in which HSE06 had a factor of 14 and 61%. The four are from one study, by way of a later paper's figure, of films rich in H whose ratio we took to be 1:1:1, and don't lie on one line: deuterium's slope up to 200 °C is 0.89 eV, and H's from 300 °C is 1.29. In crystalline ZnO, where we set no bar as measured slopes disagree, HSE06's diffusivity at 300 °C was about 85 times two measured ones, which traps may lower. Models of films' anneals and transistors' drift that were built on like calculations have missed their tests against measurements.", "cell": {"atoms": "In40 Ga8 Zn24 O96", "side_Å": 13.02, "film's_density_g/cm³": 6.31}, "site": "cell 4, site 84, an O that was chosen at random, apart from its cell's others", "charges": [{"charge": "+1", "start": {"hydrogen_is": "a hydroxyl", "hydrogen": [{"nearest_O_Å": 0.984, "next_O_Å": 1.91, "between_those_O_Å": 2.64, "nearest_O's_metals": "In at 2.18 Å (6 O), In at 2.19 Å (6 O), In at 2.27 Å (5 O)", "Bader_charge_e": 0.6}]}, "search": "18 relaxations at neighbouring places, 23 NEBs and 31 saddles", "hops": [{"hop": "the proton moves to another O", "saddles_on_the_way": 1, "H_moves_Å": [1.0], "film's_change": {"furthest_move": "In by 0.25 Å"}, "saddle": {"its_unstable_mode_moves_most": "H", "hydrogen": [{"nearest_O_Å": 1.225, "next_O_Å": 1.24, "between_those_O_Å": 2.37, "nearest_O's_metals": "In at 2.14 Å (6 O), In at 2.15 Å (6 O), In at 2.21 Å (5 O)", "Bader_charge_e": 0.6}], "atoms_within_3.5_Å_of_the_moving_H_xyz": "H 0.00 0.00 0.00; O -0.09 0.64 1.04; O 0.72 -0.39 -0.94; In 1.82 1.12 0.04; O -0.72 -2.06 0.75; In 0.22 -0.94 2.45; Ga -2.31 -1.44 0.01; In 1.40 -2.41 -0.31; In -1.96 1.43 1.74; In -0.05 -1.19 -2.74; O -2.01 -1.36 -1.88; O 2.12 -1.65 1.55; O -3.09 0.27 0.35; O 1.36 2.97 -0.71", "imaginary_wavenumber_cm⁻¹": 1118}, "end": {"hydrogen_is": "a hydroxyl", "hydrogen": [{"nearest_O_Å": 0.978, "next_O_Å": 2.06, "between_those_O_Å": 2.71, "nearest_O's_metals": "In at 2.16 Å (6 O), In at 2.17 Å (5 O), In at 2.29 Å (6 O)", "Bader_charge_e": 0.6}]}, "end_over_the_start_eV": {"r²SCAN": -0.12, "HSE06": -0.12, "DD-PBE0": -0.12, "HISS": -0.12, "HSE06, relaxed": -0.12}, "barrier_eV": {"r²SCAN": 0.24, "HSE06": 0.27, "DD-PBE0": 0.28, "HISS": 0.36, "HSE06, relaxed": 0.27}, "barrier's_range_across_methods": {"eV": 0.12, "percent_of_their_mean": 42}, "zero-point_change_eV": -0.12, "rates": {"100 °C": {"prefactor_THz": 320.0, "log10_of_the_rate_per_second": {"r²SCAN": 11.3, "HSE06": 10.9, "DD-PBE0": 10.8, "HISS": 9.7, "HSE06, relaxed": 10.9}, "range_in_decades": 1.6, "H's_rate_over_D's": 4.7}, "250 °C": {"prefactor_THz": 86.0, "log10_of_the_rate_per_second": {"r²SCAN": 11.6, "HSE06": 11.4, "DD-PBE0": 11.3, "HISS": 10.5, "HSE06, relaxed": 11.3}, "range_in_decades": 1.1, "H's_rate_over_D's": 3.0}, "400 °C": {"prefactor_THz": 44.0, "log10_of_the_rate_per_second": {"HSE06": 11.6, "DD-PBE0": 11.6, "HISS": 11.0, "HSE06, relaxed": 11.6}, "range_in_decades": 0.7, "H's_rate_over_D's": 2.4}}, "notes": ["No rate is given where the highest saddle counted, with its zero-point energy, is under 2kT, or where it would pass kT/h, as the theory then fails."]}, {"hop": "the proton moves to another O", "saddles_on_the_way": 1, "H_moves_Å": [1.37], "film's_change": {"furthest_move": "O by 0.93 Å", "move_over_0.5_Å": "1 O and 1 Zn", "bonds_broken": "1 Zn–O"}, "saddle": {"its_unstable_mode_moves_most": "H", "hydrogen": [{"nearest_O_Å": 1.206, "next_O_Å": 1.25, "between_those_O_Å": 2.38, "nearest_O's_metals": "Ga at 1.88 Å (4 O), Zn at 2.02 Å (4 O), In at 2.17 Å (6 O)", "Bader_charge_e": 0.6}], "atoms_within_3.5_Å_of_the_moving_H_xyz": "H 0.00 0.00 0.00; O -1.17 -0.12 -0.29; O 0.89 0.30 0.83; In -1.01 1.06 1.53; Ga -1.21 -1.99 -0.48; O 0.33 -2.58 0.34; O 1.93 -0.98 -1.50; In 2.64 0.56 -0.37; In 1.21 -1.41 2.03; Zn -2.20 1.02 -1.60; O -1.25 -0.83 2.64; O -0.63 2.96 0.45; O -0.74 1.95 -2.43; O -1.00 -2.09 -2.38", "imaginary_wavenumber_cm⁻¹": 968}, "end": {"hydrogen_is": "a hydroxyl", "hydrogen": [{"nearest_O_Å": 0.975, "next_O_Å": 2.39, "between_those_O_Å": 2.86, "nearest_O's_metals": "Ga at 1.95 Å (4 O), Zn at 2.19 Å (5 O), In at 2.20 Å (6 O)", "Bader_charge_e": 0.59}]}, "end_over_the_start_eV": {"r²SCAN": 0.05, "HSE06": 0.06, "DD-PBE0": 0.06, "HISS": 0.0, "HSE06, relaxed": 0.06}, "barrier_eV": {"r²SCAN": 0.37, "HSE06": 0.38, "DD-PBE0": 0.38, "HISS": 0.37, "HSE06, relaxed": 0.38}, "barrier's_range_across_methods": {"eV": 0.02, "percent_of_their_mean": 4}, "zero-point_change_eV": -0.09, "rates": {"100 °C": {"prefactor_THz": 110.0, "log10_of_the_rate_per_second": {"r²SCAN": 9.1, "HSE06": 8.9, "DD-PBE0": 8.9, "HISS": 9.1, "HSE06, relaxed": 9.0}, "range_in_decades": 0.2, "H's_rate_over_D's": 4.6}, "250 °C": {"prefactor_THz": 36.0, "log10_of_the_rate_per_second": {"r²SCAN": 10.0, "HSE06": 9.9, "DD-PBE0": 9.9, "HISS": 10.0, "HSE06, relaxed": 9.9}, "range_in_decades": 0.2, "H's_rate_over_D's": 2.9}, "400 °C": {"prefactor_THz": 21.0, "log10_of_the_rate_per_second": {"r²SCAN": 10.6, "HSE06": 10.5, "DD-PBE0": 10.4, "HISS": 10.6, "HSE06, relaxed": 10.5}, "range_in_decades": 0.1, "H's_rate_over_D's": 2.3}}}, {"hop": "the proton moves to another O", "saddles_on_the_way": 1, "H_moves_Å": [1.52], "film's_change": {"furthest_move": "O by 0.36 Å", "bonds_broken": "1 In–O"}, "saddle": {"its_unstable_mode_moves_most": "H", "hydrogen": [{"nearest_O_Å": 1.204, "next_O_Å": 1.25, "between_those_O_Å": 2.43, "nearest_O's_metals": "Ga at 1.88 Å (4 O), Zn at 2.04 Å (4 O), In at 2.56 Å (5 O), In at 2.59 Å (6 O)", "Bader_charge_e": 0.6}], "atoms_within_3.5_Å_of_the_moving_H_xyz": "H 0.00 0.00 0.00; O -0.31 -1.16 -0.10; O 0.32 1.11 0.47; In 0.93 -0.27 1.95; Ga -2.00 -0.72 -0.80; O 1.51 0.16 -1.90; In 2.10 1.66 -0.67; In -1.55 2.04 1.06; In 1.98 -1.75 -1.16; O 2.58 -1.01 0.80; O -2.71 0.97 -0.37; O -1.76 0.23 2.35; Zn -0.22 -2.94 0.88; O -1.62 -0.65 -2.65; O 0.28 -2.08 2.66", "imaginary_wavenumber_cm⁻¹": 916}, "end": {"hydrogen_is": "a hydroxyl", "hydrogen": [{"nearest_O_Å": 1.025, "next_O_Å": 1.56, "between_those_O_Å": 2.58, "nearest_O's_metals": "Ga at 1.90 Å (4 O), Zn at 2.12 Å (4 O), In at 2.34 Å (6 O)", "Bader_charge_e": 0.61}]}, "end_over_the_start_eV": {"r²SCAN": 0.1, "HSE06": 0.07, "DD-PBE0": 0.08, "HISS": 0.09, "HSE06, relaxed": 0.07}, "barrier_eV": {"r²SCAN": 0.57, "HSE06": 0.55, "DD-PBE0": 0.55, "HISS": 0.58, "HSE06, relaxed": 0.54}, "barrier's_range_across_methods": {"eV": 0.04, "percent_of_their_mean": 7}, "zero-point_change_eV": -0.11, "rates": {"100 °C": {"prefactor_THz": 390.0, "log10_of_the_rate_per_second": {"r²SCAN": 6.9, "HSE06": 7.2, "DD-PBE0": 7.1, "HISS": 6.7, "HSE06, relaxed": 7.2}, "range_in_decades": 0.5, "H's_rate_over_D's": 4.7}, "250 °C": {"prefactor_THz": 120.0, "log10_of_the_rate_per_second": {"r²SCAN": 8.6, "HSE06": 8.8, "DD-PBE0": 8.7, "HISS": 8.5, "HSE06, relaxed": 8.8}, "range_in_decades": 0.4, "H's_rate_over_D's": 3.0}, "400 °C": {"prefactor_THz": 64.0, "log10_of_the_rate_per_second": {"r²SCAN": 9.5, "HSE06": 9.7, "DD-PBE0": 9.7, "HISS": 9.5, "HSE06, relaxed": 9.7}, "range_in_decades": 0.3, "H's_rate_over_D's": 2.4}}}]}, {"charge": "−1", "start": {"hydrogen_is": "H on metal", "hydrogen": [{"nearest_O_Å": 2.491, "its_metals": "Zn at 1.63 Å (3 O), Zn at 1.66 Å (3 O)", "Bader_charge_e": -0.44}]}, "search": "22 relaxations at neighbouring places, 18 NEBs and 18 saddles", "ionising": "It can give electrons to the conduction band, as it becomes a hydroxyl. In r²SCAN the lowest such way found has its top 0.86 eV over the start. That is only an upper bound, and has no rate, since the band lies well over its true edge at this k-point. That way is lower than any hop that was found at this charge, so in r²SCAN it would probably ionise first.", "hops": [{"hop": "H moves among the metals", "saddles_on_the_way": 1, "H_moves_Å": [3.15], "film's_change": {"furthest_move": "O by 0.82 Å", "move_over_0.5_Å": "2 O and 2 Zn", "bonds_broken": "1 Zn–O", "bonds_made": "1 In–O and 3 Zn–O"}, "saddle": {"its_unstable_mode_moves_most": "H", "hydrogen": [{"nearest_O_Å": 2.067, "its_metals": "Zn at 1.55 Å (3 O), Zn at 1.82 Å (4 O)", "Bader_charge_e": -0.38}], "atoms_within_3.5_Å_of_the_moving_H_xyz": "H 0.00 0.00 0.00; Zn 0.31 0.87 1.24; Zn -1.25 -1.03 -0.83; O 0.56 -0.86 -1.80; O -1.94 -1.00 1.08; Ga 1.88 0.36 -2.00; O 1.12 2.06 -1.59; O -1.27 2.04 1.54; O 2.19 1.40 1.18; Zn -1.08 1.82 -1.92; Ga -0.69 -1.81 2.22; O 0.47 -0.50 2.92; O -2.41 0.36 -1.83", "imaginary_wavenumber_cm⁻¹": 372}, "end": {"hydrogen_is": "H on metal", "hydrogen": [{"nearest_O_Å": 2.393, "its_metals": "Zn at 1.67 Å (3 O), Ga at 1.88 Å (4 O)", "Bader_charge_e": -0.43}]}, "end_over_the_start_eV": {"r²SCAN": 0.52, "HSE06": 0.61, "DD-PBE0": 0.62, "HISS": 0.81, "HSE06, relaxed": 0.61}, "barrier_eV": {"r²SCAN": 0.89, "HSE06": 1.04, "DD-PBE0": 1.05, "HISS": 1.24, "HSE06, relaxed": 1.04}, "barrier's_range_across_methods": {"eV": 0.34, "percent_of_their_mean": 33}, "zero-point_change_eV": -0.08, "rates": {"100 °C": {"prefactor_THz": 71.0, "log10_of_the_rate_per_second": {"HSE06": -0.2, "DD-PBE0": -0.3, "HISS": -2.9, "HSE06, relaxed": -0.2}, "range_in_decades": 2.7, "H's_rate_over_D's": 1.5}, "250 °C": {"prefactor_THz": 51.0, "log10_of_the_rate_per_second": {"HSE06": 3.7, "DD-PBE0": 3.6, "HISS": 1.8, "HSE06, relaxed": 3.7}, "range_in_decades": 1.9, "H's_rate_over_D's": 1.4}, "400 °C": {"prefactor_THz": 45.0, "log10_of_the_rate_per_second": {"HSE06": 5.9, "DD-PBE0": 5.8, "HISS": 4.4, "HSE06, relaxed": 5.9}, "range_in_decades": 1.5, "H's_rate_over_D's": 1.4}}, "notes": ["At the saddle, in r²SCAN, the highest filled level lies over the conduction edge or within 0.3 eV of it, so in a larger cell the band may take its electrons."]}, {"hop": "H moves among the metals", "saddles_on_the_way": 1, "H_moves_Å": [3.4], "film's_change": {"furthest_move": "O by 1.16 Å", "move_over_0.5_Å": "3 O and 1 Zn", "bonds_broken": "1 In–O", "bonds_made": "1 In–O and 2 Zn–O"}, "saddle": {"its_unstable_mode_moves_most": "H", "hydrogen": [{"nearest_O_Å": 2.334, "its_metals": "Zn at 1.72 Å (4 O), Zn at 2.13 Å (3 O)", "Bader_charge_e": -0.43}], "atoms_within_3.5_Å_of_the_moving_H_xyz": "H 0.00 0.00 0.00; Zn 0.49 -1.41 -0.85; Zn 1.87 0.33 0.96; O -0.87 -0.03 -2.17; O 0.50 1.70 1.55; O 1.58 -1.55 0.80; Zn 0.57 1.30 -1.99; In -1.29 0.70 2.07; O -2.49 1.29 0.30; O 2.18 -0.99 -1.88; In -2.80 -0.06 -1.30; O -0.30 2.97 -1.38; O -2.49 -0.94 2.19; O -2.69 -2.14 -0.55", "imaginary_wavenumber_cm⁻¹": 513}, "end": {"hydrogen_is": "H on metal", "hydrogen": [{"nearest_O_Å": 2.402, "its_metals": "Zn at 1.89 Å (4 O), In at 1.90 Å (5 O)", "Bader_charge_e": -0.46}]}, "end_over_the_start_eV": {"r²SCAN": 0.97, "HSE06": 1.0, "DD-PBE0": 1.01, "HISS": 1.15, "HSE06, relaxed": 1.01}, "barrier_eV": {"r²SCAN": 1.7, "HSE06": 1.69, "DD-PBE0": 1.71, "HISS": 1.83, "HSE06, relaxed": 1.69}, "barrier's_range_across_methods": {"eV": 0.14, "percent_of_their_mean": 8}, "zero-point_change_eV": -0.08, "rates": {"100 °C": {"prefactor_THz": 1600.0, "log10_of_the_rate_per_second": {"HSE06": -7.7, "DD-PBE0": -7.8, "HISS": -9.5, "HSE06, relaxed": -7.6}, "range_in_decades": 1.9, "H's_rate_over_D's": 2.1}, "250 °C": {"prefactor_THz": 1100.0, "log10_of_the_rate_per_second": {"HSE06": -1.3, "DD-PBE0": -1.4, "HISS": -2.6, "HSE06, relaxed": -1.2}, "range_in_decades": 1.4, "H's_rate_over_D's": 1.8}, "400 °C": {"prefactor_THz": 860.0, "log10_of_the_rate_per_second": {"HSE06": 2.3, "DD-PBE0": 2.2, "HISS": 1.2, "HSE06, relaxed": 2.3}, "range_in_decades": 1.1, "H's_rate_over_D's": 1.6}}, "notes": ["At the saddle, in r²SCAN, the highest filled level lies over the conduction edge or within 0.3 eV of it, so in a larger cell the band may take its electrons."]}]}], "note_on_the_runs": "A run of rough relaxations has up to four, with the time of all and the steps of the longest.", "run_times": ["rough r²SCAN relaxations of a search, in our DFT code, 11 runs (169 atoms): 178 to 541 s each on 8 vCPUs (AMD EPYC).", "rough r²SCAN bands, with their saddles and descents, in our DFT code, 41 runs (169 atoms): 84 to 4,315 s each on 8 vCPUs (AMD EPYC, Intel Xeon).", "r²SCAN saddle search and single point, in our DFT code, 6 runs (169 atoms): 199 to 295 s each on 8 vCPUs (AMD EPYC).", "single points in HSE06, DD-PBE0, HISS, with the search for lower states, in our DFT code, 10 runs (169 atoms): 37 to 102 s each on one H200.", "HSE06 saddle search and single point, in our DFT code, 5 runs (169 atoms): 29 to 36 s each on one H200.", "r²SCAN relaxation and single point, in our DFT code, 5 runs (169 atoms): 167 to 254 s each on 8 vCPUs (AMD EPYC, Intel Xeon).", "HSE06 relaxation and single point, in our DFT code, 5 runs (169 atoms): 20 to 28 s each on one H200.", "the whole cell's rough r²SCAN force constants, by finite differences, in our DFT code, 7 runs (169 atoms): 177 to 211 s each on one H200."]}